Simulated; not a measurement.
{"formula": "Bi3SbTe6", "space_group": "R-3m", "property": "a dopant's or impurity's charge states, levels and formation energy", "of": {"defect": "H on Te's site", "site": ["Te", "6c", 0, 0, 0.2124]}, "series": ["Guests on Te's site in Bi3SbTe6 (R-3m)", "H on Te's site in different crystals"], "results": {"r²SCAN+rVV10": {"method": {"name": "r²SCAN+rVV10 supercell at one k-point, searched from several starting structures in PBEsol, corrected for its size, and set against HSE06's band edges, with the energies of the states that are stable or nearly so from a larger supercell of 120 atoms at four k-points", "program": "VASP 6.6.1 for the supercells and the alignment of the band edges, and our DFT code for the host's permittivities, gap in HSE06 and competing phases, with our own scripts for the search, the relaxations and the size correction", "known_error": "As it's run here, 16 levels of single donors were 0.12 eV from measured ones on average, or 39% of their mean depth. It gave no value for 4 more, which may be the harder ones. For impurities of all sorts it missed our pass mark in Ge, since it lacked over a fifth of the levels and it often mistook the change from one guest to another: 29 levels were 24% of the gap off on average, and mostly too high. The tests of the method as it's run here weren't blind: the calculation, and our rules for which values count, were refined after results on those cases had been seen, though nothing was fitted to them. With earlier builds and no larger supercell, a blind test missed our pass mark on 20 donors, whose depths were 0.15 eV from measured ones on average (75% of the mean depth). Formation energies were checked only for 8 interstitial 3d metals in Si, and were 0.43 eV (16%) from measured ones on average, and mostly too low.", "formation_energies": "They are VASP's, all lowered by 0.02 eV, which is our DFT code's difference from it on single points at a charge of +1, each with its own elements. That is because VASP's PAW files here are lighter."}, "values": {"host_band_gap_in_HSE06_eV": 0.7, "stable_charges": [1, -3], "further_charges_may_be_stable": true, "transition_levels": [{"charges": "+1/-3", "above_valence_band_eV": 0.41, "below_conduction_band_eV": 0.28}], "formation_energy_with_fermi_level_at_valence_band_top_eV": {"+3": 2.14, "+2": 2.48, "+1": 2.04, "0": 2.69, "-1": 3.13, "-3": 3.69}, "formation_energy_with_fermi_level_in_mid_gap_eV": 2.39, "growth_for_these_energies": {"favours_the_defect": "most", "chemical_potentials_from_elements_at_0_K_eV": {"H": -0.71, "Te": -0.22}, "in_equilibrium_with": ["H₂ gas at 1000 K and 1 bar", "elemental Sb", "solid Sb₂Te₃ from the Materials Project"]}}, "bader_charges": {"method": "Bader's partition of r²SCAN+rVV10's density in our DFT code, on VASP's structures and spins, in units of e. They are usually much smaller than formal charges.", "by_the_cell's_charge": {"+1": {"guest": -0.35, "atom_that_it_replaces": -0.43, "nearest_neighbours": [{"element": "Bi", "count": 1, "mean_charge": 0.85, "in_the_perfect_crystal": 0.75}]}, "−3": {"guest": -0.28, "atom_that_it_replaces": -0.43, "nearest_neighbours": [{"element": "Bi", "count": 1, "in_the_perfect_crystal": 0.75}]}}}, "second_code": {"method": "Our DFT code repeated the stable states in r²SCAN+rVV10 as single points on VASP's structures and spins, with its own PAW files and its own energies of the elements. It then searched each for a lower electronic state, with the spin free and the atoms held. The structures, the band edges, any change in a larger supercell and any hydrogen-like estimate are taken from the first calculation, so those aren't checked.", "formation_energy_from_the_elements_in_mid_gap": {"VASP_eV": 1.92, "dft_eV": 1.9, "difference_as_percent": -0.9}, "search_by_charge": {"+1": "It found no state more than 0.05 eV lower.", "−3": "It found no state more than 0.05 eV lower."}}}, "HSE06": {"method": {"name": "HSE06 supercell at one k-point, with the atoms relaxed from where r²SCAN+rVV10 left them after a search in PBEsol, and corrected for its size, with r²SCAN+rVV10's changes of energy in a larger supercell of 120 atoms at four k-points", "program": "Our DFT code, after the semilocal runs in VASP 6.6.1, with our own scripts for the search, the relaxations and the size correction", "known_error": "As it's run here, 19 levels of single donors were 0.10 eV from measured ones on average, or 32% of their mean depth. It gave no value for 1 more, which may be the harder ones. For impurities of all sorts it missed our pass mark in Ge, since it lacked over a fifth of the levels and it often mistook the change from one guest to another: 30 levels were 24% of the gap off on average, and mostly too high. The tests of the method as it's run here weren't blind: the calculation, and our rules for which values count, were refined after results on those cases had been seen, though nothing was fitted to them. With an earlier build of VASP, no larger supercell and the atoms held, a blind test missed our pass mark on 20 donors, whose depths were 0.13 eV from measured ones on average (59% of the mean depth)."}, "values": {"host_band_gap_eV": 0.72, "stable_charges": null, "transition_levels": [{"charges": "+3/+1", "above_valence_band_eV": 0.04, "below_conduction_band_eV": 0.68}, {"charges": "+1/-3", "above_valence_band_eV": null, "below_conduction_band_eV": null}]}}, "DD-RSH-CAM": {"method": {"name": "DD-RSH-CAM supercell at one k-point, with the atoms relaxed from where r²SCAN+rVV10 left them after a search in PBEsol, and corrected for its size, with r²SCAN+rVV10's changes of energy in a larger supercell of 120 atoms at four k-points", "program": "Our DFT code, after the semilocal runs in VASP 6.6.1, with our own scripts for the search, the relaxations and the size correction", "known_error": "As it's run here, 20 levels of single donors were 0.15 eV from measured ones on average, or 50% of their mean depth, and mostly too deep. For impurities of all sorts it missed our pass mark in Ge, since it lacked over a fifth of the levels and it often mistook the change from one guest to another: 30 levels were 23% of the gap off on average, and mostly too high. The tests of the method as it's run here weren't blind: the calculation, and our rules for which values count, were refined after results on those cases had been seen, though nothing was fitted to them. With an earlier build of VASP, no larger supercell and the atoms held, a blind test missed our pass mark on 17 donors, whose depths were 0.19 eV from measured ones on average (79% of the mean depth)."}, "values": {"host_band_gap_eV": 0.56, "stable_charges": null, "transition_levels": [{"charges": "+1/-3", "above_valence_band_eV": null, "below_conduction_band_eV": null}]}}}, "formation_energy_from_the_elements_in_mid_gap": {"about": "The guest comes from its element at 0 K, and any atom that it replaces returns to its own, so no compound limits their chemical potentials. The Fermi level is in the middle of HSE06's gap, and each method has its own lowest charge there. The elements have r²SCAN's structures and magnetic orders in each method, but for weak moments and moves worth under 0.05 eV, and any change that r²SCAN found in a larger supercell is added in each. Unless it's noted otherwise, the r²SCAN and rev-vdW-DF2 values are VASP's, shifted by our DFT code's difference from it on single points in r²SCAN. The HSE06 value comes from the same code and supercells as its levels, with no dispersion forces. The rev-vdW-DF2 value comes from single points in VASP on r²SCAN's structures and spins, at each charge within 0.5 eV of the lowest in r²SCAN. HSE06's and rev-vdW-DF2's formation energies haven't been checked against measurements.", "r²SCAN+rVV10": {"program": "VASP, shifted towards our DFT code", "charge": 1, "energy_eV": 1.9}, "HSE06": {"no_value": "It isn't settled in this method."}, "rev-vdW-DF2": {"program": "VASP, shifted towards our DFT code", "charge": 1, "energy_eV": 1.84}, "agreement": {"on_the_sign": "they agree", "spread_eV": 0.06, "spread_as_percent_of_the_mean_size": 3}}, "explaining_quantities": {"about": "These are for the first supercell, and the charges that came out stable, except those whose energy is only an estimate. Each functional relaxes from the last one's structure, and stops once it's predicted to gain under 8 meV more (16 in r²SCAN, after its first step), so distances may be a few hundredths of an Å off its own minimum, or still the last one's. One k-point can split bonds that should be equal, by as much as 6% for a soft centre in a narrow gap, and so a splitting of that size doesn't show a real distortion. A guest's move off its site may be false too. Orbitals are Kohn–Sham ones at the supercell's one k-point, which misses the band edges, and count from that functional's own valence-band top with no correction for the cell's charge, so they aren't transition levels. The nearest atoms needn't all be bonded.", "host_band_edges_on_r²SCAN+rVV10's_structure_with_the_mean_potentials_aligned": {"r²SCAN+rVV10": {"valence_band_top_eV": 0.0, "conduction_band_bottom_eV": 0.53}, "HSE06": {"valence_band_top_eV": -0.16, "conduction_band_bottom_eV": 0.54}}, "host_static_permittivity_in_r²SCAN_principal_values": [25.4, 127.7, 127.7], "r²SCAN+rVV10": {"moments_and_shares": "within VASP's atomic spheres", "nearest_atoms_of_the_replaced_atom_Å": {"Bi": [3.07, 3.07, 3.08]}, "by_charge": {"+1": {"nearest_atoms_Å": {"Bi": [1.93, 3.03, 3.27]}, "guest_off_its_site_Å": 1.19, "the_cell's_moment_μB": 0, "highest_filled_orbital": {"eV": -0.36, "percent_on_the_guest": 0}, "lowest_empty_orbital": {"eV": 0.75, "percent_on_the_guest": 0}}, "-3": {"nearest_atoms_Å": {"Bi": [1.85, 3.54], "Te": [2.41]}, "guest_off_its_site_Å": 1.52, "largest_move_of_a_host_atom_Å": 2.71, "the_cell's_moment_μB": 0, "highest_filled_orbital": {"eV": -0.28, "percent_on_the_guest": 0}, "lowest_empty_orbital": {"eV": 0.97, "percent_on_the_guest": 0}}}}, "HSE06": {"moments_and_shares": "Hirshfeld's and Voronoi's, in our DFT code", "nearest_atoms_of_the_replaced_atom_Å": {"Bi": [3.06, 3.06, 3.06]}, "by_charge": {"+3": {"is_settled": false, "nearest_atoms_Å": {"Te": [1.68, 3.42, 3.46]}, "guest_off_its_site_Å": 2.1, "largest_move_of_a_host_atom_Å": 0.36, "the_cell's_moment_μB": 0, "highest_filled_orbital": {"eV": -0.32, "percent_on_the_guest": 0}, "lowest_empty_orbital": {"eV": 0.95, "percent_on_the_guest": 2}}, "+1": {"is_settled": false, "nearest_atoms_Å": {"Bi": [1.9, 3.15, 3.32]}, "guest_off_its_site_Å": 1.18, "largest_move_of_a_host_atom_Å": 0.24, "the_cell's_moment_μB": 0, "highest_filled_orbital": {"eV": -0.32, "percent_on_the_guest": 0}, "lowest_empty_orbital": {"eV": 1.08, "percent_on_the_guest": 5}}, "-3": {"is_settled": false, "nearest_atoms_Å": {"Bi": [1.84, 3.53], "Te": [2.46]}, "guest_off_its_site_Å": 1.53, "largest_move_of_a_host_atom_Å": 2.71, "the_cell's_moment_μB": 0, "highest_filled_orbital": {"eV": -0.27, "percent_on_the_guest": 1}, "lowest_empty_orbital": {"eV": 1.23, "percent_on_the_guest": 0}}}}, "DD-RSH-CAM": {"moments_and_shares": "Hirshfeld's and Voronoi's, in our DFT code", "nearest_atoms_of_the_replaced_atom_Å": {"Bi": [3.07, 3.07, 3.07]}, "by_charge": {"+1": {"is_settled": false, "nearest_atoms_Å": {"Bi": [1.91, 3.09, 3.31]}, "guest_off_its_site_Å": 1.21, "the_cell's_moment_μB": 0, "highest_filled_orbital": {"eV": -0.37, "percent_on_the_guest": 0}, "lowest_empty_orbital": {"eV": 0.88, "percent_on_the_guest": 5}}, "-3": {"is_settled": false, "nearest_atoms_Å": {"Bi": [1.84, 3.54], "Te": [2.42]}, "guest_off_its_site_Å": 1.52, "largest_move_of_a_host_atom_Å": 2.71, "the_cell's_moment_μB": 0, "highest_filled_orbital": {"eV": -0.29, "percent_on_the_guest": 1}, "lowest_empty_orbital": {"eV": 1.07, "percent_on_the_guest": 1}}}}}, "structure": {"host": {"relaxed_in": "r²SCAN+rVV10", "relaxed_by": "our DFT code", "cell": {"a": 8.738, "c": 31.27}, "sites": [["Bi", "18h", 0.1658, 0.8342, 0.7317], ["Sb", "6c", 0, 0, 0.3973], ["Te", "3a", 0, 0, 0], ["Te", "6c", 0, 0, 0.2124], ["Te", "9e", 0.5, 0, 0], ["Te", "18h", 0.162, 0.838, 0.5479]], "starting_structure": "an ordered model of a disordered alloy, made by putting other elements into a structure from the Materials Project or the Crystallography Open Database and relaxing it with the learned potential PET-OMat"}, "defect_in_r²SCAN+rVV10": {"supercell_vectors_Å": [[-4.369, -2.523, -10.423], [8.738, 5.045, -10.423], [0.0, -15.135, 0.0]], "the_16_nearest_atoms_from_the_guest_by_charge_Å": {"+1": [["Bi", 0.11, -1.75, 0.81], ["Bi", -2.16, 1.92, 0.93], ["Bi", 2.44, 1.95, 0.96], ["Te", -2.07, -0.65, 2.85], ["Te", 2.32, -0.64, 2.83], ["Te", -2.1, -3.07, -0.92], ["Te", 2.34, -3.06, -0.94], ["Te", 0.13, 3.16, 2.86], ["Te", -4.22, 0.57, -0.92], ["Te", -2.08, -0.65, -3.88], ["Te", 2.35, -0.63, -3.88], ["Te", 4.48, 0.58, -0.92], ["Sb", -4.24, -1.88, 0.78], ["Sb", 0.12, 0.62, 4.86], ["Te", -2.0, 4.41, -0.91], ["Sb", 4.51, -1.88, 0.76]], "-3": [["Bi", -1.21, 0.74, 1.18], ["Te", 1.47, -0.85, -1.71], ["Bi", -0.89, -1.87, 2.86], ["Bi", 1.21, 1.73, 2.86], ["Te", -0.87, 3.06, -1.67], ["Te", -3.09, -0.79, -1.7], ["Te", 1.37, -3.22, 1.26], ["Te", 3.5, 0.43, 1.23], ["Bi", 1.29, 1.73, -3.39], ["Bi", -0.86, -2.08, -3.4], ["Te", -3.1, -3.24, 1.21], ["Te", 1.29, 4.3, 1.22], ["Te", 3.53, 3.0, -1.64], ["Te", -0.84, -4.56, -1.63], ["Bi", -3.15, 1.69, -3.49], ["Sb", 3.54, -2.02, 2.97]]}}}, "notes": {"on all the methods": ["Charges from +3 to −3 were calculated, in a supercell of 60 atoms whose images lie 11.6 Å apart. There, at one mean-value k-point, away from Γ, VASP relaxed 125 defect structures with PBEsol, and then, with r²SCAN+rVV10, the best at each charge that the defect held. A relaxation stops, often at its first step in the second functional, once it is predicted to gain under 4 meV more in the first or 8 meV in the second (16 after its first step), and that gain is counted. One that runs out of steps may have up to 50 meV left. The size correction (after Kumagai and Oba) uses a static permittivity of 25 to 128 by axis. Of the structures in PBEsol, 28 began from random distortions on the reported site, at charges of +3, +1, 0, −1 and −3, and nine of these came to no usable end. Where PBEsol left other forms near the best there, the lowest few were relaxed in r²SCAN+rVV10 too. Last, eight in PBEsol began from the best structure of a nearby charge. That stage, with its finds carried to nearby charges, lowered the first supercell's own state by 0.13 eV at +3 and 0.09 eV at +2. Each of three sites of Te had its own search through the charges. The numbers here are for the site Te2, on which the defect costs least in PBEsol at a charge of +1. Of the four sites that Te has, only three were calculated.", "The levels on the other sites are only for information, and are from r²SCAN+rVV10's energies in the first supercell, counted from HSE06's valence-band top. On Te3 it costs 0.09 eV more in mid-gap, and has (+1/−1) at 0.54 eV. On Te1 it costs 0.28 eV more in mid-gap, and has (+1/−1) at 0.54 eV.", "Only the nearest neighbours are listed, so longer bonds may be left out.", "An element's sites are numbered in the order in which the structure lists them.", "Every value leaves out spin–orbit coupling, which in r²SCAN+rVV10 narrows the host's gap by 0.46 eV (84%).", "The host was relaxed with its symmetry kept. On a coarser k-mesh that both codes took, VASP's gap with the supercell's PAW files differs from our DFT code's in HSE06 by −0.063 eV (−9.0%), and in DD-RSH-CAM by −0.051 eV (−9.0%). The conduction-band bottom is set by our DFT code's gap, so depths below it from VASP's cells would change by as much against VASP's own.", "DD-RSH-CAM's share of exact exchange comes from the electronic permittivity in r²SCAN, and wasn't made self-consistent. Fitted to the screening in the random-phase approximation on r²SCAN's bands, its inverse range is 1.16 Å⁻¹.", "Spin–orbit coupling closes the host's gap in r²SCAN, or nearly does, and may invert its bands, so that gap's change may understate how far the edges move.", "The search can still miss a lower structure. In 91 settled defects of a random sample, twelve further random starting structures at each charge that they held lowered the least energy at some Fermi level by over 0.1 eV in 11, in r²SCAN's first supercell. The median of those falls was 0.4 eV (17% of the gap), and the largest 1.9 eV. Counting unstable charges too, 27 of 424 states fell by over 0.1 eV. This record's values include no such further random structures.", "At a charge of +3 and +2, the stage with random starts replaced the search's earlier state, for a gain of under 0.5 eV. That earlier state didn't go on to any larger supercell or hybrid, where it could be the lower. ", "To scale any error here, 0.1 eV is 14% of this crystal's gap in HSE06. The tests and other runs of ours that the methods' notes cite mostly used earlier builds of the programs."], "on r²SCAN+rVV10": ["Aligned by the mean electrostatic potential, HSE06's valence-band top lies 0.16 eV below r²SCAN+rVV10's, and its conduction-band bottom level with r²SCAN+rVV10's, whose gap is 0.53 eV with the supercell's settings. Unless it is said below, a deep level stays put while those edges move, so its depth changes by that edge's shift.", "With r²SCAN+rVV10, VASP also relaxed the states that are stable or nearly so in a larger supercell, of 120 atoms whose images lie 16.9 Å apart, and corrected them likewise. That changed their energies by −0.02 eV at +3, −0.12 eV at +2, −0.15 eV at +1, −0.18 eV at 0, −0.14 eV at −1 and +0.02 eV at −3. In that cell they and the perfect crystal were last relaxed with four k-points in place of one, which by itself changed their energies by up to 0.11 eV. The results include those changes, while the structures are the first cell's. Any other charge takes the change of the nearest one that was repeated. Counting from the valence-band top, the first cell alone gave (+3/+1) at 0.01 eV; (+1/−3) unsettled at 0.37 eV. A still larger cell might move the formation energy by up to as much again, either way.", "The level (+1/−3) is where those two charges cross, but the charge −2 may be stable between them, since its hole might trap itself in so polar a crystal, and no distortion that would trap it was calculated. Whatever that state's energy, the charges −1 and −3 cross 0.28 eV above the valence-band top and 0.42 eV below the conduction-band bottom. The charge of +1 may not be stable at all, since the state at a charge of −2 may lie lower.", "At a charge of +1, it has 2 Bi at 1.93 to 3.03 Å, where Te had 3 Bi at 3.06 Å (of which 1 Bi is now 3.27 Å away), and lies 1.2 Å off the site. At a charge of −3, it has 1 Bi at 1.85 Å, where Te had 3 Bi at 3.06 Å (of which 2 Bi are now 3.54 Å away), and lies 1.5 Å off the site, and one Bi atom has moved 2.7 Å towards the defect's site.", "At a charge of +3 it or the atoms near it can rearrange, but the best such structure that was found misses being stable by 0.10 eV where it comes nearest: it has 1 Te at 1.69 Å, where Te had 3 Bi at 3.06 Å (of which 3 Bi are now 4.48 to 5.33 Å away), and lies 2.1 Å off the site.", "These energies put the crystal 1 meV per atom above its competing phases of other formulas, which is within the functional's error, so it is taken as level with them, which narrows the chemical potentials' range or fixes them.", "These further numbers aren't settled. A state at a charge of −2 isn't counted, since a carrier might trap itself more deeply. If it is counted, then by r²SCAN+rVV10's own states, at +3, +2, +1, 0, −1, −2 and −3, (−2/−3) lies 0.13 eV inside the valence band, and (+1/−3) lies 0.29 eV below the conduction-band bottom. A carrier in a wide orbital is counted from its band edge there, and moves with it from r²SCAN to HSE06. The energy of so spread a hole depends on the cell. At its one k-point, the perfect crystal's highest filled level lies 0.42 eV below the valence-band top.", "H₂ is taken as no richer than at 1000 K and 1 bar, and all else is at 0 K.", "The chemical potentials rest on energies at 0 K in r²SCAN+rVV10, by our DFT code, of the elements, the host and any competing phases, each relaxed within its symmetry and searched for lower magnetic states in small cells. Those phases were picked from lists of known and predicted crystals by earlier calculations and learned potentials' estimates, so one may have been missed. Unmeasured cells that seem to be only the host with a little of the guest weren't counted."], "on HSE06": ["Our DFT code then relaxed the perfect cell and eight of the defect's structures in HSE06, on the same lattice but without dispersion forces. The perfect cell's atoms moved by up to 0.04 Å, which gained 0.05 eV, and the defect's structures were given the same moves beforehand. The valence-band top and the gap of 0.72 eV are HSE06's by our DFT code for the crystal's own cell, whose atoms were relaxed likewise, but on a k-mesh and with its symmetry kept. That widened the gap by 0.02 eV.", "At each structure's end our DFT code searched for a lower electronic state, with the net spin free. The atoms were held in that search, so it can miss a state that is lower only once they have moved. For the states that count it found none more than 0.03 eV lower.", "With r²SCAN+rVV10, VASP also relaxed the states that are stable or nearly so in a larger supercell, of 120 atoms whose images lie 16.9 Å apart, and corrected them likewise. That changed their energies by −0.02 eV at +3, −0.12 eV at +2, −0.15 eV at +1, −0.18 eV at 0, −0.14 eV at −1 and +0.02 eV at −3. In that cell they and the perfect crystal were last relaxed with four k-points in place of one, which by itself changed their energies by up to 0.11 eV. HSE06 wasn't run in that cell, and its energies at those charges are given the same changes. Any other charge takes the change of the nearest one that was repeated.", "As the Fermi level rises through the gap, the defect's charge seems to go from +3 to +1, then −3. (+3/+1) lies 0.04 eV above the valence-band top and 0.68 eV below the conduction-band bottom. It takes more than one electron at once (negative U), and there the charge +2 lies 0.46 eV higher. (+1/−3) isn't settled: at a charge of −2, its hole might trap itself in so polar a crystal, and no distortion that would trap it was calculated. Whatever that state's energy, the charges −1 and −3 cross 0.32 eV above the valence-band top and 0.40 eV below the conduction-band bottom. The charge of +1 may not be stable at all, since the state at a charge of −2 may lie lower.", "Counting from the valence-band top, the study from r²SCAN+rVV10's energies, in HSE06's gap of 0.70 eV on r²SCAN's structure, has (+1/−3) unsettled at 0.41 eV.", "At a charge of +1, it has 2 Bi at 1.90 to 3.15 Å, where Te had 3 Bi at 3.04 Å (of which 1 Bi is now 3.32 Å away), and lies 1.2 Å off the site. At a charge of +3, it has 1 Te at 1.68 Å, where Te had 3 Bi at 3.04 Å (of which 3 Bi are now 4.46 to 5.33 Å away), and lies 2.1 Å off the site. At a charge of −3, it has 1 Bi at 1.84 Å, where Te had 3 Bi at 3.04 Å (of which 2 Bi are now 3.53 Å away), and lies 1.5 Å off the site, and one Bi atom has moved 2.7 Å towards the defect's site.", "At a charge of −1 it can rearrange, but the best such structure that was found misses being stable by 0.29 eV where it comes nearest: it has 2 Bi at 1.83 to 3.12 Å, where Te had 3 Bi at 3.04 Å (of which 1 Bi is now 3.31 Å away), and lies 1.2 Å off the site.", "In HSE06 some of the charge is in a band at a charge of −2, so that state is left out.", "The defect's own relaxation in HSE06 gained 0.07 eV at +3, 0.06 eV at +2, 0.02 eV at +1, 0.05 eV at 0, 0.03 eV at −1 and 0.02 eV at −3.", "The following capture's numbers are only for information, and aren't settled, since one of its two states isn't counted as stable. At a charge of +2 the defect can capture a hole from the valence-band top, which frees 0.50 eV. The atoms then move, by 5.8 amu^½ Å in mass-weighted distance, and give 0.23 eV to phonons, so the emission peaks at 0.26 eV. Of that relaxation, 0.03 eV is the correction for the cell's size, mostly for the ions' polarisation beyond it. The motion and its forces are only those within the cell. By the forces that set off that motion, the phonons' mean energy is 12 meV, and so the Huang–Rhys factor is 19. That makes the band 0.13 eV wide at half its height in the cold, and 0.26 eV at 300 K. The two states' parabolas cross 0.08 eV up, which is the classical barrier to capture without light. Any error in HSE06's gap passes into these energies. This capture is at the level (+3/+2), 0.50 eV above the valence-band top and 0.22 eV below the conduction-band bottom. That isn't among the levels above, since the state at a charge of +2 misses being stable by 0.46 eV where it comes nearest. In that state, with one unpaired electron and 43% of the atoms' spin on three Bi, it has 1 Te at 1.67 Å, where Te had 3 Bi at 3.04 Å (of which 3 Bi are now 4.34 to 5.15 Å away), and lies 2.1 Å off the site.", "That near the valence-band top, and at so high a charge, (+3/+1) may not lie in the gap at all, given the error of the correction for the cell's size.", "These further numbers aren't settled. A state at a charge of −2 isn't counted, since some of the charge is in a band. If it is counted, then by HSE06's own states, at +3, +2, +1, 0, −1, −2 and −3, (−2/−3) lies 0.04 eV inside the valence band, and (+1/−3) lies 0.26 eV below the conduction-band bottom. The energy of so spread a hole depends on the cell. At its one k-point, the perfect crystal's highest filled level lies 0.39 eV below the valence-band top, and the hole gains up to 0.06 eV by exchange with itself.", "At a charge of +3 it has moved so far that it is really an interstitial beside a vacancy."], "on DD-RSH-CAM": ["Our DFT code then relaxed the perfect cell and eight of the defect's structures in DD-RSH-CAM, on the same lattice but without dispersion forces. The perfect cell's atoms moved by up to 0.02 Å, which gained 0.01 eV, and the defect's structures were given the same moves beforehand. The valence-band top and the gap of 0.56 eV are DD-RSH-CAM's by our DFT code for the crystal's own cell, whose atoms were relaxed likewise, but on a k-mesh and with its symmetry kept. That hardly changed the gap. DD-RSH-CAM's share of exact exchange falls from 100% at short range to 4% at long range, which is the inverse of the crystal's electronic permittivity, and is half way between at 0.4 Å.", "At each structure's end our DFT code searched for a lower electronic state, with the net spin free. The atoms were held in that search, so it can miss a state that is lower only once they have moved. For the states that count it found none more than 0.03 eV lower.", "With r²SCAN+rVV10, VASP also relaxed the states that are stable or nearly so in a larger supercell, of 120 atoms whose images lie 16.9 Å apart, and corrected them likewise. That changed their energies by −0.02 eV at +3, −0.12 eV at +2, −0.15 eV at +1, −0.18 eV at 0, −0.14 eV at −1 and +0.02 eV at −3. In that cell they and the perfect crystal were last relaxed with four k-points in place of one, which by itself changed their energies by up to 0.11 eV. DD-RSH-CAM wasn't run in that cell, and its energies at those charges are given the same changes. Any other charge takes the change of the nearest one that was repeated.", "As the Fermi level rises through the gap, the defect's charge seems to go from +1 to −3. (+1/−3) isn't settled: at a charge of −2, its hole might trap itself in so polar a crystal, and no distortion that would trap it was calculated. Whatever that state's energy, the charges −1 and −3 cross 0.22 eV above the valence-band top and 0.34 eV below the conduction-band bottom. The charge of +1 may not be stable at all, since the state at a charge of −2 may lie lower.", "Counting from the valence-band top, the study from r²SCAN+rVV10's energies, in HSE06's gap of 0.7 eV, has (+1/−3) unsettled at 0.41 eV.", "At a charge of +1, it has 2 Bi at 1.91 to 3.09 Å, where Te had 3 Bi at 3.05 Å (of which 1 Bi is now 3.31 Å away), and lies 1.2 Å off the site. At a charge of −3, it has 1 Bi at 1.84 Å, where Te had 3 Bi at 3.05 Å (of which 2 Bi are now 3.55 Å away), and lies 1.5 Å off the site, and one Bi atom has moved 2.7 Å towards the defect's site.", "At a charge of +3 it can rearrange, but the best such structure that was found misses being stable by 0.20 eV where it comes nearest: it has 1 Te at 1.67 Å, where Te had 3 Bi at 3.05 Å (of which 3 Bi are now 4.46 to 5.32 Å away), and lies 2.1 Å off the site.", "In DD-RSH-CAM some of the charge is in a band at a charge of −2, so that state is left out.", "The defect's own relaxation in DD-RSH-CAM gained 0.03 eV at +3, 0.02 eV at +2, 0.01 eV at +1, 0.02 eV at 0, 0.02 eV at −1 and 0.01 eV at −3.", "These further numbers aren't settled. A state at a charge of −2 isn't counted, since some of the charge is in a band. If it is counted, then by DD-RSH-CAM's own states, at +3, +2, +1, 0, −1, −2 and −3, (−2/−3) lies 0.08 eV inside the valence band, and (+1/−3) lies 0.22 eV below the conduction-band bottom. The energy of so spread a hole depends on the cell. At its one k-point, the perfect crystal's highest filled level lies 0.43 eV below the valence-band top, and the hole gains up to 0.06 eV by exchange with itself."]}, "run_times": ["HSE06 single point, with a search for lower states, in our DFT code, 2 runs (60 atoms): 389 to 859 s each on 8 vCPUs (AMD EPYC, Intel Xeon).", "HSE06 relaxation, with a search for lower states, in our DFT code, 9 runs (60 atoms): 930 to 4,496 s each on 8 vCPUs (AMD EPYC, Intel Xeon).", "HSE06 band edges of the host in our DFT code, 2 runs (20 atoms): 75 to 80 s each on 16 vCPUs (AMD EPYC, Intel Xeon).", "HSE06 relaxation of the host's own cell in our DFT code (20 atoms): 63 s on 8 vCPUs (AMD EPYC).", "DD-RSH-CAM single point, with a search for lower states, in our DFT code (60 atoms): 885 s on 8 vCPUs (AMD EPYC).", "DD-RSH-CAM relaxation, with a search for lower states, in our DFT code, 9 runs (60 atoms): 718 to 8,633 s each on 8 vCPUs (AMD EPYC, Intel Xeon).", "DD-RSH-CAM band edges of the host in our DFT code, 2 runs (20 atoms): 92 to 110 s each on 16 vCPUs (AMD EPYC, Intel Xeon).", "DD-RSH-CAM relaxation of the host's own cell in our DFT code (20 atoms): 223 s on 8 vCPUs (Intel Xeon).", "HSE06 single point of a reference in our DFT code, 2 runs (2 to 3 atoms): 5 to 46 s each on 8 vCPUs (AMD EPYC).", "r²SCAN+rVV10 single point, with a search for lower states, in our DFT code, 3 runs (60 atoms): 93 to 229 s each on 8 vCPUs (AMD EPYC, Intel Xeon).", "r²SCAN+rVV10 single point of a reference in our DFT code, 2 runs (2 to 3 atoms): 4 to 7 s each on 8 vCPUs (AMD EPYC)."]}